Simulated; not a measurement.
{"formula": "Rb6PaO6", "space_group": "R-3", "property": "relaxed structure and formation energy", "method": {"name": "r²SCAN", "program": "dft", "known_error": "On compounds of Pa to Cm in our tests, with or without rVV10, it missed over 50 measured formation enthalpies by 0.07 to 0.08 eV per atom and 147 volumes by 2.2% on average. Its competing phases and elements may have used any of our builds. Put on one zero, their energies agreed within 0.13 meV per atom in nine of ten, but about one magnetic run in fifty ended in another state."}, "notes": ["A learned potential took the relaxation's first steps, and DFT finished it. No distortion of lower symmetry was looked for, except any that an order of spins or orbitals brings, so the crystal may be unstable against one.", "The values with spin–orbit coupling rest on a further run, with no atom moved and the spins started along c. All the others leave it out. With Pa to Cm we haven't tested the coupling's effect on the formation energy against measurement, and it can differ much between functionals and between programs.", "The hull is built from a list of measured and predicted phases of these elements, in the same method. Most of those were relaxed by a learned potential and then loosely by DFT, which in a few left the potential's cell as it was.", "In our tests the cohesive energies of Th to Cm missed by up to 1 eV per atom.", "The states at the Fermi level are averaged over about 0.1 eV.", "The formation energy is relative to bcc Rb, tetragonal Pa and O₂ molecules.", "Our list of phases has no other structure of this formula, so none was compared.", "Few compounds of Pa have been made, so a missing competing phase is likelier than usual.", "Protactinium has no stable isotope, so this crystal is radioactive.", "Without a U, r²SCAN can turn an insulating oxide or halide with moments into a metal.", "r²SCAN can give a metal moments that are too large, or that the real one lacks, and can choose the wrong order."], "caution": "Some of these results are doubtful; see the notes after them.", "values": {"formation_energy_eV_per_atom": -2.019, "energy_above_hull_meV_per_atom": 18, "cohesive_energy_eV_per_atom": 4.17, "band_gap_eV": 0.0, "states_at_fermi_level_per_eV_per_atom": 0.76, "unenhanced_sommerfeld_coefficient_mJ_per_K2_per_mol_of_atoms": 1.79, "density_g_per_cm3": 4.85, "volume_Å3_per_atom": 22.12, "magnetic_order": "ferromagnetic", "kind_of_order_is_decided_in_this_method": false, "net_moment_μB_per_formula_unit": 1.0, "formation_energy_with_spin_orbit_eV_per_atom": -2.048, "band_gap_with_spin_orbit_eV": 0.0, "states_at_fermi_level_with_spin_orbit_per_eV_per_atom": 0.48, "dimensions_of_bonding": 3, "is_polar": false, "nearest_neighbours_Å": {"Pa–O": 2.18, "Rb–O": 2.74}, "neighbours": {"Rb": "5 O (4 at 2.74 to 2.84 and 1 at 3.19 Å)", "Pa": "6 O at 2.18 Å [PaO₆ octahedron]", "O": "1 Pa at 2.18 Å and 5 Rb (4 at 2.74 to 2.84 and 1 at 3.19 Å)"}, "shortest_distances_of_other_pairs_Å": {"Rb–Rb": 3.57, "Rb–Pa": 3.87}, "lowest_mixture_of_other_formulas": [{"formula": "Rb5PaO5", "space_group": "C2/c", "share_of_atoms": 0.846, "formation_energy_eV_per_atom": -2.203, "structure_is_by_analogy": true}, {"formula": "Rb2O2", "space_group": "Immm", "share_of_atoms": 0.154, "formation_energy_eV_per_atom": -1.125, "structure_is_from": "the Materials Project"}], "energy_above_that_mixture_meV_per_atom": 18}, "structure": {"cell": {"a": 10.595, "c": 8.873}, "sites": [["Rb", "18f", 0.0459, 0.2553, 0.6651], ["Pa", "3a", 0, 0, 0], ["O", "18f", 0.0357, 0.1842, 0.1403]], "relaxed_in": "r²SCAN", "before_relaxation": {"source": "a guess, made by putting other elements into another crystal's structure, and relaxing or resizing it with learned potentials", "space_group": "R-3", "cell": {"a": 10.497, "c": 9.211}, "sites": [["Rb", "18f", 0.0446, 0.2533, 0.6696], ["Pa", "3a", 0, 0, 0], ["O", "18f", 0.0373, 0.1854, 0.1376]]}}, "notes_on_the_results": {"notes": ["The relaxed crystal is itself among the listed phases, one built by analogy with a form of Li₆UO₆.", "The magnetic order is undecided, since a rougher run with opposed spins, which are slight within the atomic spheres, ended near or below parallel spins and wasn't followed up.", "Its Fermi level lies about 0.1 eV below a gap of about 2.4 eV, with 1 hole between them for every 13 atoms.", "With spin–orbit coupling any gap is at most 0.04 eV. Spin–orbit coupling's change in the states at the Fermi level is so large that it may come from a sharp peak in the density of states, and is then unreliable."]}, "run_times": {"relaxation_and_ground_state": ["The learned potential PET-MAD, first guess at the structure, which DFT may not use (13 atoms): 10 s on 4 vCPUs (Intel Xeon).", "r²SCAN single point, 5 runs (13 atoms): from 12 s (100 k-points, light settings) to 57 s (100 k-points, spin-polarised, light settings) on 4 vCPUs (Intel Xeon), summing to 2.5 min.", "r²SCAN single point, 7 runs: from 6 s (13 atoms, 325 k-points) to 35 s (13 atoms, 100 k-points, spin-polarised, light settings) on 16 vCPUs, summing to 1.9 min.", "r²SCAN relaxation, 2 runs (13 atoms): 10 s (162 k-points, 4 steps) and 12 s (144 k-points, spin-polarised, 6 steps) on 16 vCPUs (AMD EPYC).", "r²SCAN single point with band energies, 2 runs (13 atoms, 325 k-points, spin-polarised): 10 s (bands at 12 k-points) and 39 s (bands at 138 k-points) on 16 vCPUs.", "r²SCAN single point with density of states (13 atoms, 80 k-points, 640-point k-mesh for the density of states, spin-polarised): 17 s on 16 vCPUs (AMD EPYC).", "r²SCAN+SOC single point with density of states (13 atoms, 80 k-points, 640-point k-mesh for the density of states): 2.9 min on 16 vCPUs (Intel Xeon).", "r²SCAN+SOC single point with band energies (13 atoms, 80 k-points, bands at 15 k-points): 13 s on 16 vCPUs (AMD EPYC).", "Together these used 1.9 vCPU-hours."]}}